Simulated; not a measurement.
{"formula": "C8H8Ag2N4O5S", "space_group": "P-1", "property": "refractive index and optical absorption", "method": {"name": "r²SCAN+rVV10 by independent particles, moved to HSE06's gap, without excitons, local fields, phonons or spin–orbit coupling", "program": "dft", "known_error": "In our tests on 54 crystals with direct gaps over 1.2 eV, it missed the refractive index measured below the gap by 3% on average, while Abbe numbers were about a quarter too high, and absorption near the edge was often only half the measured."}, "notes": ["Local fields would lower the index and the absorption most for light polarised perpendicular to its layers. In our tests on four layered semiconductors, that index less the one within the layers was 0.2 to 0.6 too high, so a large birefringence may be half the real one, and a small one many times too small or of the wrong sign.", "The onsets share the error of HSE06's gap. In our tests on 80 compounds of Cu or Ag, HSE06 missed the measured gap by 0.35 eV on average, and was usually too narrow.", "Coordinates of k are in the reciprocal axes of the conventional cell.", "The remaining notes are on the crystal's structure and ground state.", "r²SCAN+rVV10 puts Cu's and Ag's filled d levels too high, so such a compound's gap is typically 0.6 to 1.1 eV too narrow, and can close."], "structure": {"cell": {"a": 7.318, "b": 8.234, "c": 10.942, "alpha": 66.75, "beta": 89.49, "gamma": 68.16}, "sites": [["Ag", "2i", 0.1012, 0.1731, 0.4314], ["Ag", "2i", 0.2341, 0.3599, 0.6295], ["C", "2i", 0.0595, 0.7182, 0.8614], ["C", "2i", 0.1677, 0.6075, 0.9909], ["C", "2i", 0.2953, 0.4178, 0.0229], ["C", "2i", 0.3082, 0.3572, 0.9185], ["C", "2i", 0.412, 0.286, 0.1574], ["C", "2i", 0.4267, 0.7817, 0.6298], ["C", "2i", 0.456, 0.3528, 0.2464], ["C", "2i", 0.4843, 0.0848, 0.2035], ["O", "2i", 0.0743, 0.8309, 0.1901], ["O", "2i", 0.1091, 0.8652, 0.3981], ["O", "2i", 0.1424, 0.5567, 0.4022], ["O", "2i", 0.2677, 0.98, 0.9946], ["O", "2i", 0.3986, 0.6807, 0.3276], ["N", "2i", 0.0693, 0.648, 0.7695], ["N", "2i", 0.1969, 0.4676, 0.7976], ["N", "2i", 0.3505, 0.9705, 0.5964], ["N", "2i", 0.3979, 0.0373, 0.6791], ["H", "2i", 0.0402, 0.1316, 0.1712], ["H", "2i", 0.1454, 0.6695, 0.0637], ["H", "2i", 0.1618, 0.0524, 0.9165], ["H", "2i", 0.2041, 0.9214, 0.069], ["H", "2i", 0.3879, 0.739, 0.5551], ["H", "2i", 0.4131, 0.2155, 0.9327], ["H", "2i", 0.4075, 0.5043, 0.2236], ["H", "2i", 0.4461, 0.0193, 0.1447], ["S", "2i", 0.1844, 0.7326, 0.331]], "relaxed_in": "r²SCAN+rVV10", "starting_structure": "a measured one from the Crystallography Open Database"}, "values": {"refractive_index_at_long_wavelengths": 1.9, "electronic_permittivity": 3.63, "refractive_index_at_589_nm": 2.0, "refractive_index_at_589_nm_by_polarisation": {"at 19° from a": 1.69, "at 26° from b": 1.99, "at 44° from c": 2.33}, "birefringence_at_long_wavelengths": 0.468, "birefringence_at_589_nm": 0.64, "abbe_number": null, "onset_of_direct_absorption_at_1_per_μm_eV": 2.48, "onset_above_band_gap_eV": 0.0, "onset_of_direct_absorption_at_10_per_μm_eV": 3.97, "direct_absorption_at_589_nm_per_μm": 0, "efficiency_of_an_ideal_solar_cell_0.5_μm_thick_by_direct_absorption_percent": 12.6}, "ground_state": {"method": "r²SCAN+rVV10", "program": "dft", "energy_above_hull_meV_per_atom": 308, "magnetic_order": "none"}, "notes_on_the_results": {"notes": ["Every transition is moved up by 1.12 eV, which makes the least direct gap 2.48 eV, as in HSE06. That is also its band gap.", "The transition across r²SCAN+rVV10's least direct gap, at a point near k = (−0.47, 0.13, 0.5), is weak: its Kane energy 2|p|²/m is 0.05 eV, as a mean over polarisations. The first transition at that point whose mean Kane energy is 1 eV or more lies 1.74 eV higher.", "Some polarisation reaches 1 per μm at 2.48 eV, and at 2.78 eV all of them do, a spread of 0.30 eV. The first polarisation lies nearly perpendicular to the ab plane and the last at 17° from a, 80° apart.", "Up to 9 eV, the mean ε₂, smoothed by 0.1 eV, has 6 peaks, of which the lowest in energy and the most prominent are 1.1 at 2.6 eV, 3.1 at 4.3 eV, 2.8 at 5.3 eV and 2.4 at 6.8 eV.", "The mean index rises by 0.2467 from 656 to 486 nm, for an Abbe number of 4.1, which doesn't count, since the crystal absorbs at or near those wavelengths.", "The mean indices, the absorption, its onsets and the efficiency are from n and k averaged over the three principal polarisations, whose permittivities are the eigenvalues of the complex tensor. The electronic permittivity is the mean of those eigenvalues in the static limit, and so needn't be the mean index squared.", "Sunlight (AM1.5G) offers 6.5 mA/cm² above the band gap of 2.48 eV, of which a film 500 nm thick on a mirror, with no reflection at its front, absorbs 6.3. With only the radiative loss of a perfect absorber with that gap, a film's efficiency would be 12.6%."]}, "run_times": {"this_property": ["HSE06 single point with band energies (56 atoms, 24 k-points, bands at 6 k-points): 44 s on 32 vCPUs (AMD EPYC).", "r²SCAN+rVV10 single point with independent-particle optics (56 atoms, 48 k-points, 269 bands, k·p interpolation between the k-points): 74 s on 16 vCPUs (AMD EPYC).", "r²SCAN+rVV10 single point with independent-particle optics (56 atoms, 48 k-points, 1 k-point for the optics, 67 empty bands): 46 s on 16 vCPUs (AMD EPYC).", "Together these used 55 vCPU-minutes."]}}